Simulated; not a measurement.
{"formula": "La2CoRhO6", "space_group": "P2_1/c", "property": "band gap", "method": {"name": "HSE06, without phonons or spin–orbit coupling", "program": "dft", "known_error": "In our tests on 44 magnetic insulators of 3d metals, HSE06 missed the measured gap, mostly an edge of absorption, by 0.7 eV on average, and was usually too wide."}, "notes": ["The least direct gap is taken within one spin.", "An atomic sphere holds only a third to three quarters of a 4d or 5d ion's spin.", "Coordinates of k are in the reciprocal axes of the conventional cell.", "The remaining notes are on the crystal's structure and ground state.", "r²SCAN+U can choose the wrong magnetic order, or give one to a crystal that really has none."], "caution": "Some of these results are doubtful; see the notes after them.", "values": {"band_gap_eV": 1.08, "gap_type": "indirect", "valence_top_at": "zone-boundary point k = (0.5, 0.5, −0.5)", "conduction_bottom_at": "zone-boundary point k = (0.5, 0, 0)", "least_direct_gap_eV": 1.29, "least_direct_gap_at": "zone-boundary point k = (0.5, 0, 0)", "sizes_of_the_largest_moments_within_atomic_spheres_μB": {"Co": 2.62, "Rh": 0.61, "O": 0.12}}, "structure": {"cell": {"a": 5.526, "b": 5.731, "c": 9.567, "beta": 124.93}, "sites": [["La", "4e", 0.2357, 0.0504, 0.7489], ["Co", "2a", 0, 0, 0], ["Rh", "2d", 0.5, 0, 0.5], ["O", "4e", 0.1632, 0.2029, 0.4548], ["O", "4e", 0.2616, 0.7078, 0.4581], ["O", "4e", 0.3345, 0.0224, 0.2534]], "relaxed_in": "r²SCAN+U (U = 2.3 eV on Co)", "starting_structure": "a calculated one from the Alexandria database"}, "ground_state": {"method": "r²SCAN+U", "program": "dft", "energy_above_hull_meV_per_atom": 0, "band_gap_eV": 0.05, "magnetic_order": "ferromagnetic"}, "notes_on_the_results": {"notes": ["Both edges belong to the minority spin.", "HSE06's state is the lower of two that were found with the d or f orbitals filled differently, by 14 meV per atom.", "HSE06 can hold up moments and open a false gap in a compound of a 4d or 5d metal that is really a metal, as many ruthenates and molybdates are.", "The remaining notes are on the crystal's structure and ground state.", "The ground state leaves out spin–orbit coupling, which is strong on Rh, and can change or remove the moments, and with them the order and any gap."]}, "run_times": {"this_property": ["HSE06 single point with band energies, 5 runs (20 atoms, 36 k-points, spin-polarised): from 2.3 min (bands at 10 k-points) to 6.4 min (bands at 17 k-points) on 16 vCPUs (Intel Xeon), summing to 23 min.", "PBEsol+U single point, 2 runs (20 atoms, 12 k-points, spin-polarised): 16 to 21 s each on 4 vCPUs (Intel Xeon).", "PBEsol+U search for the lowest filling of the orbitals (20 atoms, 12 k-points, spin-polarised, light settings): 5.5 min on 4 vCPUs (Intel Xeon).", "Together these used 6.6 vCPU-hours."]}}